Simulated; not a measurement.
{"formula": "Sr7CaTi8O24", "space_group": "Pm-3m", "property": "phonon spectrum", "method": {"name": "harmonic phonons by finite displacements in r²SCAN", "program": "Our DFT code for the forces and phonopy 4.13 for the dynamical matrices, with our own scripts for the force constants, their interpolation and the sums", "known_error": "In our tests of r²SCAN, 11 of 136 crystals with a measured structure had an imaginary mode, and in 7 crystals whose lowest mode was at 20i to 73i cm⁻¹, VASP's lay within 9 cm⁻¹ of it. Those tests had phonopy's usual interpolation, and not this one, which hasn't been tested against measurement. It's least sure for the softest sound waves, which it can make too stiff or too soft, above all in layers, chains or molecules."}, "notes": ["The force constants are from frozen waves at 4 distinct wavevectors, on a superlattice that is at least 15 Å across.", "The LO–TO splitting is from Born charges and ε∞ found by perturbation theory in our DFT code with r²SCAN.", "The zone's boundary is listed only where a wave doubles the cell.", "But for a few atoms, the crystal's cell is nearly 8 copies of a smaller one.", "The smaller cell's bands and phonon branches are folded into this one's zone, so a gap may be direct, or a state or mode lie at Γ, only by that folding.", "A negative frequency is an imaginary one.", "The remaining notes are on the crystal's structure and ground state.", "The gap in r²SCAN is typically 20 to 30% too narrow, by our tests."], "caution": "Some of these results are doubtful; see the notes after them.", "values": {"has_imaginary_modes": true, "most_imaginary_frequency_cm-1": -94, "most_imaginary_at": "Γ", "highest_frequency_cm-1": 849, "optical_frequencies_at_gamma_cm-1": [-94, -94, -94, -94, -94, -94, -74, -74, 49, 93, 93, 93, 94, 94, 94, 96, 106, 106, 106, 108, 108, 108, 109, 109, 109, 111, 111, 112, 112, 112, 117, 117, 117, 135, 135, 135, 158, 158, 158, 161, 161, 161, 173, 173, 173, 176, 176, 176, 240, 240, 240, 263, 263, 263, 269, 269, 269, 273, 273, 276, 285, 287, 287, 321, 321, 321, 323, 323, 323, 324, 324, 324, 332, 332, 332, 437, 437, 437, 443, 443, 443, 459, 459, 468, 468, 471, 471, 482, 482, 482, 488, 488, 488, 488, 488, 503, 503, 503, 511, 511, 511, 517, 517, 517, 541, 541, 541, 546, 547, 547, 764, 764, 764, 814, 814, 814, 849], "frequencies_at_zone_boundary_cm-1": {"X": [-79, -78, -51, -51, 42, 42, 86, 89, 89, 100, 100, 108, 108, 108, 110, 111, 111, 113, 113, 114, 114, 114, 120, 120, 121, 121, 122, 122, 124, 124, 126, 126, 126, 133, 133, 134, 138, 150, 150, 152, 152, 159, 159, 161, 165, 169, 224, 229, 229, 229, 232, 232, 232, 258, 259, 262, 262, 262, 273, 273, 273, 273, 276, 277, 282, 282, 306, 310, 324, 324, 326, 326, 370, 370, 376, 376, 392, 392, 393, 393, 405, 406, 407, 408, 456, 457, 470, 470, 472, 472, 482, 486, 487, 493, 496, 496, 500, 501, 502, 504, 518, 518, 524, 525, 525, 525, 527, 530, 530, 530, 530, 530, 767, 789, 795, 795, 801, 801, 834, 839], "M": [-22, 64, 64, 70, 70, 70, 91, 94, 102, 102, 102, 110, 110, 112, 115, 115, 115, 117, 117, 125, 125, 125, 125, 126, 128, 128, 129, 132, 133, 134, 134, 139, 141, 158, 159, 159, 160, 161, 163, 163, 172, 172, 172, 172, 207, 211, 211, 220, 229, 230, 230, 234, 238, 238, 240, 240, 286, 291, 291, 296, 300, 300, 303, 304, 312, 314, 314, 316, 344, 344, 344, 345, 345, 346, 349, 349, 390, 391, 393, 393, 401, 401, 403, 408, 408, 408, 409, 410, 495, 495, 496, 496, 498, 502, 502, 506, 506, 507, 509, 509, 510, 510, 511, 511, 516, 517, 517, 519, 530, 538, 538, 542, 789, 801, 801, 809, 819, 824, 824, 829], "R": [60, 60, 60, 101, 101, 106, 106, 106, 108, 108, 108, 108, 108, 110, 110, 110, 110, 110, 110, 112, 112, 115, 115, 115, 129, 129, 137, 137, 137, 146, 146, 146, 159, 159, 159, 169, 169, 169, 169, 169, 172, 172, 172, 179, 184, 188, 188, 188, 300, 300, 300, 301, 302, 305, 305, 305, 305, 305, 305, 310, 310, 310, 310, 310, 310, 310, 311, 311, 311, 311, 311, 311, 373, 373, 373, 375, 375, 376, 376, 376, 376, 376, 376, 377, 377, 377, 378, 378, 484, 485, 485, 485, 487, 492, 492, 492, 516, 516, 516, 517, 517, 522, 522, 522, 527, 527, 529, 529, 529, 529, 529, 529, 810, 818, 818, 818, 824, 824, 824, 831]}, "dispersion_cm-1": {"(ζ, 0, 0)": {"ζ = 0": [-94, -94, -94, -94, -94, -74, -74, 0, 0, 0, 49, 83, 93, 93, 94, 94, 94, 96, 106, 106, 106, 108, 108, 108, 109, 109, 109, 111, 111, 112, 112, 112, "…", 758, 764, 764, 787, 814, 814, 814, 849], "ζ = 1/4*": [-89, -77, -77, -69, -32, -32, 31, 53, 53, 76, 76, 83, 86, 87, 99, 99, 99, 100, 108, 108, 109, "…", 773, 773, 788, 813, 813, 821, 847], "ζ = 1/2": [-79, -78, -51, -51, 42, 42, 86, 89, 89, 100, 100, 108, 108, 108, 110, 111, 111, 113, 113, 114, 114, "…", 789, 795, 795, 801, 801, 834, 839]}, "(ζ, ζ, 0)": {"ζ = 0": [-94, -94, -94, -94, -94, -74, -74, 0, 0, 0, 49, 83, 93, 93, 94, 94, 94, 96, 106, 106, 106, 108, 108, 108, 109, 109, 109, 111, 111, 112, 112, 112, "…", 758, 764, 764, 787, 814, 814, 814, 849], "ζ = 1/4*": [-61, -41, 13, 23, 29, 55, 62, 67, 72, 74, 84, 91, 98, 99, 101, "…", 790, 814, 820, 820, 846], "ζ = 1/2": [-22, 64, 64, 70, 70, 70, 91, 94, 101, 101, 102, 110, 110, 112, 115, 115, 115, 117, 117, 125, "…", 801, 801, 809, 819, 823, 823, 829]}, "(ζ, ζ, ζ)": {"ζ = 0": [-94, -94, -94, -94, -94, -74, -74, 0, 0, 0, 49, 83, 93, 93, 94, 94, 94, 96, 106, 106, 106, 108, 108, 108, 109, 109, 109, 111, 111, 112, 112, 112, "…", 758, 764, 764, 787, 814, 814, 814, 849], "ζ = 1/4*": [32, 32, 57, 60, 71, 71, 75, 75, 79, 79, 97, 97, 106, 106, 107, 107, 108, 110, 113, 113, 115, 115, 116, 117, 117, "…", 789, 789, 795, 820, 820, 821, 845], "ζ = 1/2": [60, 60, 60, 101, 101, 106, 106, 106, 108, 108, 108, 108, 108, 110, 110, 110, 110, 110, 110, 112, 112, 115, 115, 115, 129, 129, 137, 137, 137, 146, 146, 146, 159, 159, 159, 169, 169, 169, 169, 169, "…", 529, 529, 529, 810, 818, 818, 818, 824, 824, 824, 831]}}, "density_of_states": {"bin_width_cm-1": 50, "percent_of_modes": [1, 6, 19, 10, 8, 7, 7, 7, 5, 7, 14, 0, 0, 0, 0, 3, 4], "percent_imaginary": 1.6}, "mean_frequency_cm-1": null, "zero_point_energy_meV_per_atom": null, "vibrational_entropy_J_per_K_mol_atoms": null, "isochoric_heat_capacity_J_per_K_mol_atoms": null}, "structure": {"cell": {"a": 7.8}, "sites": [["Sr", "1a", 0, 0, 0], ["Sr", "3c", 0, 0.5, 0.5], ["Sr", "3d", 0.5, 0, 0], ["Ca", "1b", 0.5, 0.5, 0.5], ["Ti", "8g", 0.2508, 0.2508, 0.2508], ["O", "12i", 0, 0.2508, 0.2508], ["O", "12j", 0.5, 0.2519, 0.2519]], "relaxed_in": "r²SCAN", "starting_structure": "a calculated one from the Materials Project"}, "ground_state": {"method": "r²SCAN", "program": "our DFT code", "energy_above_hull_meV_per_atom": 9, "magnetic_order": "none"}, "notes_on_the_results": {"notes": ["For the interpolation, each force constant, apart from the dipoles' part, which is summed by Ewald's method, is shared among its pair's periodic images, with weights that fall as the seventh power of their distance, and the shares are then adjusted to meet Born and Huang's conditions of rotational invariance and zero stress. That leaves the modes at the superlattice's own wavevectors as they were calculated.", "There are imaginary modes at 3 of the 4 wavevectors that were calculated. The lowest calculated mode is 94i cm⁻¹ at Γ. It has 100% of its kinetic energy on O. O moves furthest. So the crystal would distort at 0 K, unless zero-point motion prevents it. Heat can make such a structure stable, which harmonic phonons can't show.", "The optical frequencies at Γ are without the shift of the longitudinal modes, which takes none above the highest.", "The sums over the modes don't count as values, since they need every mode to be real. With every imaginary mode, which is 1.6% of all, taken as a real one of the same size, the sums over the zone give a mean frequency of 315 cm⁻¹, a zero-point energy of 58.6 meV per atom, and at 298 K an entropy of 23.2 and a heat capacity of 20.0 J/(K·mol of atoms). The lowest gap in the spectrum runs from 547 to 758 cm⁻¹.", "The dispersion's lines are in the reciprocal axes of the conventional cell, and run from Γ up to the wave that doubles the primitive cell. A point with * is interpolated, which is least sure for the lowest branches, and can make a real mode imaginary, or an imaginary one real. At ζ = 0 the longitudinal modes have their shift for that direction. Only the lowest and the highest modes are listed, and … stands for the rest."]}, "run_times": {"this_property": ["Our DFT code, r²SCAN single point (40 atoms, 4×4×4 k-mesh): 31 s on 4 vCPUs (AMD EPYC).", "Our DFT code, r²SCAN single point, 34 runs: from 31 s (40 atoms, 4×4×4 k-mesh) to 2.2 min (80 atoms, 32 k-points) on 16 vCPUs, summing to 47 min.", "Our DFT code, r²SCAN DFPT permittivity and Born charges with their ground state (40 atoms, 32 k-points, further k-points of its own for the field's response): 44 s on 16 vCPUs (AMD EPYC).", "phonopy, phonon spectrum and thermal properties from given force constants (40 atoms): 4 s on 4 vCPUs (AMD EPYC).", "phonopy, phonon spectrum and thermal properties from given force constants (40 atoms): 32 s on 1 vCPU (Intel Xeon).", "phonopy, phonon density of states from given force constants (40 atoms): 2 s on 1 vCPU (Intel Xeon).", "phonopy, phonon dispersion from given force constants (40 atoms): 1 s on 1 vCPU (Intel Xeon).", "Together these used 13 vCPU-hours."]}}